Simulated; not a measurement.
{"formula": "Ti6Ni16Si7", "space_group": "Fm-3m", "property": "dilute substitutional solute", "of": {"solute": "Sb"}, "method": {"name": "r²SCAN supercell, relaxed in a fixed cell and corrected for its strain", "program": "dft", "known_error": "In pure non-magnetic metals, plain r²SCAN missed 22 measured heats of solution by 0.13 eV on average and up to 0.5, 32 changes of volume by 0.6 Å³ and up to 3.8, with transition metals' the worst, and 18 bindings with a vacancy by 0.07 eV and up to 0.2, and all three heats at saturation were 0.3 to 0.7 eV too high; no compound was checked."}, "notes": ["One atom of Sb took the place of one of Ti or Si or Ni in a supercell of 116 atoms that repeats every 11.1 Å, and the atoms were relaxed in the fixed cell. Each of five unlike sites was calculated.", "An element's sites are numbered in the order in which the structure lists them."], "values": {"replaces": "Ti", "heat_of_solution_from_its_element_eV": 0.36, "chemical_potential_of_the_replaced_atom_for_that_heat_from_its_element_eV": -1.59, "heat_of_solution_at_saturation_eV": 0.63, "change_of_volume_Å3_per_solute_atom": 7.1}, "structure": {"cell": {"a": 11.086}, "sites": [["Ti", "24e", 0.2978, 0, 0], ["Ni", "32f", 0.1178, 0.1178, 0.1178], ["Ni", "32f", 0.3339, 0.3339, 0.3339], ["Si", "4a", 0, 0, 0], ["Si", "24d", 0, 0.25, 0.25]], "relaxed_in": "r²SCAN", "starting_structure": "a calculated one from the Materials Project"}, "ground_state": {"method": "r²SCAN", "program": "dft", "energy_above_hull_meV_per_atom": 0, "magnetic_order": "none"}, "notes_on_the_results": {"notes": ["Its heat of solution on Ti is 0.36 eV, counted from rhombohedral Sb (space group R-3m). That is for the growth of the host that favours the solute most, with a chemical potential, counted from the element at 0 K, of −1.59 eV for Ti, in equilibrium with solid Ni₂Si from the Materials Project and solid Ni₃Si from the Materials Project. The heat would be 0.59 eV on Si2, 0.98 eV on Si1, 2.48 eV on Ni2 and 2.50 eV on Ni1, in the growth that favours each. So those differences needn't be site preferences. The Sb prefers the site of Ti to that of Si2 by 0.47 eV where the host is grown poorest in Ti, the site of Si2 to that of Ti by 0.65 eV where it is poorest in Si, and the site of Ti to that of Si2 by 0.83 eV where it is poorest in Ni. At saturation the heat on Ti is 0.63 eV, with chemical potentials, counted from the elements at 0 K, of −0.18 eV for Sb and −1.50 eV for Ti, in equilibrium with solid Ni₂Si from the Materials Project, solid Ti₃Ni₄Sb₄ from OQMD and solid Ti₁₃Ni₄₀Si₃₁ from the Materials Project. That heat depends on how stable solid Ti₃Ni₄Sb₄ really is, for which only a predicted structure was used. The higher the heat at saturation, the less dissolves.", "With the Sb on Ti, relaxing moves the nearest atoms: 8 Ni by between 0.07 Å inwards and 0.05 Å outwards; 4 Si by 0.05 Å outwards. The Sb ends 1.05 Å off the site, and as nearest neighbours has 4 Ni at 2.62 Å and 4 Ti at 2.76 Å. By the cell's stress and the host's bulk modulus, each atom of Sb would swell the crystal by 7.1 Å³, or 60% of a mean atom's volume. For the fixed cell's strain, 0.02 eV has been taken off its energy there. For a large misfit, larger cells changed the heats by up to 0.2 eV in our three tests, and may change them by more. This state has no moments, and no run started with one on the solute.", "On Si2 the Sb would change the volume by +10.3 Å³, and has 8 Ni at 2.39 to 2.55 Å. On Si1 it would change the volume by +11.0 Å³, and has 8 Ni at 2.37 Å. On Ni2 it would change the volume by +13.8 Å³, and has 6 Ni at 2.53 to 2.59 Å, 3 Si at 2.54 Å and 3 Ti at 2.79 Å. On Ni1 it would change the volume by +12.3 Å³, and has 6 Ni at 2.55 to 2.59 Å, 4 Si at 2.56 to 2.68 Å and 3 Ti at 2.86 Å.", "No site between the atoms was calculated. Each cell was relaxed again after the Sb had been pushed 0.3 Å off its place, so that no symmetry could hold it. That gained no more than 0.02 eV. A lower form may still have been missed. Zero-point motion and the entropy of vibrations are left out."]}, "run_times": {"this_property": ["Choice of a supercell, 2 runs: 1 to 2 s each on 16 vCPUs (AMD EPYC).", "r²SCAN single point (29 atoms, 432 k-points): 45 s on 4 vCPUs (Intel Xeon Platinum 8375C).", "r²SCAN single point, 12 runs: from 12 s (29 atoms, 432 k-points) to 6.3 min (116 atoms, 108 k-points) on 16 vCPUs (Intel Xeon), summing to 40 min.", "r²SCAN relaxation in a fixed cell, 15 runs (116 atoms, 3×3×3 k-mesh): from 35 s (5 steps) to 10 min (6 steps) on 16 vCPUs, summing to 62 min.", "Together these used 27 vCPU-hours.", "Its runs, timed or not, include those on the perfect crystal, but not any shared ones behind its elements' energies and its competing phases."]}}